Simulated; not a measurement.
{"formula": "K4Sn3Se8", "space_group": "Ccce", "property": "refractive index and optical absorption", "method": {"name": "r²SCAN+rVV10 by independent particles, moved to HSE06's gap, without excitons, local fields, phonons or spin–orbit coupling", "program": "dft", "known_error": "In our tests on 54 crystals with direct gaps over 1.2 eV, it missed the refractive index measured below the gap by 3% on average, while Abbe numbers were about a quarter too high, and absorption near the edge was often only half the measured."}, "notes": ["The onsets share the error of HSE06's gap. In our tests on 150 semiconductors to which it gave 1 to 4 eV, HSE06 missed the measured gap by 0.3 eV on average, and was up to about 1 eV too narrow in ionic ones.", "The remaining notes are on the crystal's structure and ground state.", "The gap in r²SCAN+rVV10 is typically 20 to 30% too narrow, by our tests."], "caution": "Some of these results are doubtful; see the notes after them.", "structure": {"origin_choice": 2, "cell": {"a": 8.174, "b": 27.846, "c": 8.147}, "sites": [["K", "8f", 0, 0.5165, 0.25], ["K", "8f", 0, 0.6435, 0.25], ["Sn", "4a", 0, 0.25, 0.25], ["Sn", "8f", 0, 0.1235, 0.25], ["Se", "16i", 0.1649, 0.1892, 0.0853], ["Se", "16i", 0.1831, 0.0763, 0.4335]], "relaxed_in": "r²SCAN+rVV10", "starting_structure": "a calculated one from the Materials Project"}, "values": {"refractive_index_at_long_wavelengths": 2.35, "electronic_permittivity": 5.54, "refractive_index_at_589_nm": 2.59, "refractive_index_at_589_nm_by_polarisation": {"along a": 2.5, "along b": 2.75, "along c": 2.5}, "birefringence_at_long_wavelengths": 0.192, "birefringence_at_589_nm": 0.253, "abbe_number": null, "onset_of_direct_absorption_at_1_per_μm_eV": 2.53, "onset_above_band_gap_eV": 0.12, "onset_of_direct_absorption_at_10_per_μm_eV": 3.0, "direct_absorption_at_589_nm_per_μm": 0, "efficiency_of_an_ideal_solar_cell_0.5_μm_thick_by_direct_absorption_percent": 11.4}, "ground_state": {"method": "r²SCAN+rVV10", "program": "dft", "energy_above_hull_meV_per_atom": 0, "magnetic_order": "none"}, "notes_on_the_results": {"notes": ["Every transition is moved up by 0.55 eV, which makes the least direct gap 2.42 eV, as in HSE06. That is also its band gap.", "The transition across r²SCAN+rVV10's least direct gap, at Γ, is forbidden or nearly so: its Kane energy 2|p|²/m is under 0.01 eV. The first transition at that point whose mean Kane energy is 1 eV or more lies 0.23 eV higher.", "Some polarisation reaches 1 per μm at 2.49 eV, and at 2.63 eV all of them do, a spread of 0.14 eV. By axis, it is first reached at 2.49 eV along a, 2.63 eV along b and 2.53 eV along c.", "Up to 9 eV, the mean ε₂, smoothed by 0.1 eV, has peaks of 7.4 at 3.3 eV and 7.8 at 5.4 eV.", "The mean index rises by 0.3116 from 656 to 486 nm, for an Abbe number of 5.1, which doesn't count, since the crystal absorbs at or near those wavelengths.", "Sunlight (AM1.5G) offers 7.3 mA/cm² above the band gap of 2.42 eV, of which a film 500 nm thick on a mirror, with no reflection at its front, absorbs 5.9. With only the radiative loss of a perfect absorber with that gap, a film's efficiency would be 11.4%.", "Spin–orbit coupling, which is left out, narrows the least direct gap by 0.07 eV, and may move the onsets by as much."]}, "run_times": {"this_property": ["HSE06 single point with band energies (30 atoms, 9 k-points, bands at 5 k-points): 39 s on 32 vCPUs (AMD EPYC).", "r²SCAN+rVV10 single point with independent-particle optics (30 atoms, 24 k-points, 12-point k-mesh for the optics, 367 bands, k·p interpolation between the k-points): 90 s on 16 vCPUs (AMD EPYC).", "r²SCAN+rVV10 single point with independent-particle optics (30 atoms, 24 k-points, 1 k-point for the optics, 57 empty bands): 43 s on 16 vCPUs (AMD EPYC).", "Together these used 56 vCPU-minutes."]}}